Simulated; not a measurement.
{"formula": "Gd2H4S", "space_group": "R-3m", "property": "band gap and magnetic moments under pressure", "method": {"name": "r²SCAN, from cells of slightly less and more volume with the shape and atoms relaxed, at 0 K", "program": "dft", "known_error": "In our tests of r²SCAN on nine mostly stiff crystals without moments, the gap's dE/d ln V was on average 1.0 eV from the measured one and its dE/dP 7 meV per GPa, though a soft crystal's error per GPa can be many times that, and those tests say nothing of a magnet's slopes."}, "notes": ["The remaining notes are on the crystal's structure and ground state.", "The gap in r²SCAN is typically 20 to 30% too narrow, by our tests.", "r²SCAN can choose the wrong magnetic order, or give one to a crystal that really has none."], "caution": "Some of these results are doubtful; see the notes after them.", "values": {"gap_slope_with_pressure_meV_per_GPa": -5.9, "gap_slope_with_log_volume_eV": 0.52, "least_direct_gap_slope_with_log_volume_eV": 0.29, "log_moment_slope_with_log_volume": 0.01, "hydrostatic_bulk_modulus_GPa": 87.5}, "structure": {"cell": {"a": 3.77, "c": 21.076}, "sites": [["Gd", "6c", 0, 0, 0.2442], ["H", "6c", 0, 0, 0.1371], ["H", "6c", 0, 0, 0.4324], ["S", "3a", 0, 0, 0]], "relaxed_in": "r²SCAN", "starting_structure": "a calculated one, made by putting other elements into a structure from the Materials Project or the Crystallography Open Database and relaxing it with the learned potential PET-OMat"}, "ground_state": {"method": "r²SCAN", "program": "dft", "energy_above_hull_meV_per_atom": 0, "band_gap_eV": 1.67, "magnetic_order": "antiferromagnetic"}, "notes_on_the_results": {"notes": ["With 2% less and more volume (steps of 0.02 in ln V), and the shape and atoms relaxed, in the same magnetic order, the pressure changes by +1.82 and −1.68 GPa, which is a bulk modulus of 87.5 GPa. Each 1% of volume changes a by 0.31% and c by 0.38%.", "The r²SCAN gap changes by −12 meV when squeezed and by +9 meV when stretched, so dE/d ln V is 0.52 eV and dE/dP is −5.9 meV per GPa.", "The least direct gap changes by −7 meV when squeezed and by +4 meV when stretched, so its dE/d ln V is 0.29 eV and its dE/dP is −3.3 meV per GPa.", "The integral of the spin density's size, which is 2.04 μB per atom, changes by −0.02% when squeezed and by +0.02% when stretched, so d ln m/d ln V is 0.01.", "A slope of under 1 eV in the volume is within the method's error, so even its sign is unsure.", "The remaining notes are on the crystal's structure and ground state.", "In rougher runs, whose k-points may differ, another magnetic order lies only 2.3 meV per Gd above the one that is given, and has a gap in r²SCAN that is about 0.5 eV narrower."]}, "run_times": {"this_property": ["r²SCAN relaxation in a fixed cell, 5 runs (7 atoms, 500 k-points, spin-polarised): from 6 s (1 step) to 19 s (3 steps) on 16 vCPUs, summing to 64 s.", "r²SCAN single point with band energies, 3 runs (7 atoms, 500 k-points, bands at 38 k-points, spin-polarised): 28 to 32 s each on 4 vCPUs (Intel Xeon), summing to 90 s.", "Together these used 23 vCPU-minutes."]}}